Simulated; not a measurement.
{"material": "amorphous SiO₂/largely crystalline HfO₂ with an oxide layer of 50% Tc and 50% Yb", "family": "dipole layers between amorphous silica and largely crystalline hafnia", "design": {"dopant": "Tc", "codopant": "Yb", "share": 50}, "added_cations_1e14_per_cm2": {"Tc": 3.63, "Yb": 3.63}, "method": "Learned potentials made this structure. NEP89 quenched the two films, and PET-MAD relaxed them, and then, with every mass set to 25 u, melted the middle of the stack at 5000 K, held it at 3200 K for 4.5 ps, cooled it to 1400 K in 9 ps and then to 100 K, and relaxed it. r²SCAN in VASP at 420 eV (PAW, Γ point, dipole correction) then relaxed it for up to 12 steps, towards 0.12 eV/Å. Atoms tagged 0 stayed where the potentials put them, and those tagged 2 moved as one body. A threshold shift is the vacuum step of a blank, which is the same stack with a layer of HfO₂, less this stack's. The learned potential is poor for open 4f shells, so it melted Lu in place of Yb, and only the DFT relaxation tells the two apart. There Yb is trivalent, with its 4f electrons held in the core, so their levels are left out of the gap. In trials with Tc alone, no chain of bonds joined the silica to the hafnia in 8 of 11 cells. The shift of such a cell is that of two separate faces with the oxide between them, and not of a bonded gate stack. Our DFT code has no PAW file of Eu, Gd or Yb with 4f in the core, so VASP calculated these cells. The undoped ones are our DFT code's.", "check_against_measurements": "This method missed its check: for six elements, differences between mean shifts were 0.32 V off, where 0.25 was allowed and predicting no change gives 0.44. That supports a large change's direction, and not its size. The other quantities are unchecked. No measured shift was compared for Tc. No measured shift was compared for Yb.", "limits": "There is no silicon channel, gate metal or fixed charge, and the layer was put at the interface by hand. The potentials have no explicit long-range electrostatics. PET-MAD's energies favour large dipoles more than r²SCAN's do, so it probably exaggerates differences between layers. The slab's free faces can set its gap. The melt's height is fixed by an assumed volume for each oxide, which the added thickness mostly repeats.", "note": "This is one small glass. Its step scatters from glass to glass by 0.6 to 1.2 V, depending on the layer, so only the mean of many is a prediction. A state's shares are of its weight inside VASP's PAW spheres, and another division would give other shares.", "zero_of_the_shifts": "The blank only adds HfO₂ to HfO₂, which should shift nothing, yet its vacuum step lies 0.26 ± 0.05 V from that of the stack with no layer, for an unknown cause. So the zero of these shifts is unsure by about that much, and those from the blank were mostly more negative than the measured ones.", "r2SCAN": {"vacuum_step_hafnia_less_silica_eV": -0.977, "slab_gap_eV": 1.64, "highest_filled_state_shares": {"O": 0.82, "Si": 0.0, "Hf": 0.01, "Yb": 0.15, "Tc": 0.02}, "lowest_empty_state_shares": {"O": 0.39, "Si": 0.0, "Hf": 0.01, "Yb": 0.0, "Tc": 0.59}, "threshold_shift_V": -0.616, "largest_force_left_eV_per_angstrom": 0.396, "dopants": {"Tc": {"effective_coordination_number": 4.07, "oxygen_bond_angstrom": 1.735, "share_of_its_oxygens_on_Si": 0.06, "share_of_its_oxygens_on_Hf": 0.39}, "Yb": {"effective_coordination_number": 4.91, "oxygen_bond_angstrom": 2.165, "share_of_its_oxygens_on_Si": 0.06, "share_of_its_oxygens_on_Hf": 0.61}}, "Si_O_Si_bridges": 47, "oxygens_on_one_Si": 2, "O_O_bonds": 0}, "structure_from_the_learned_potentials": {"cell_angstrom": [10.5, 10.5, 31.0], "elements": "O O O Si O O Si O O Si Si Si O O Si Si O Si O Si O Si Si Si O O Si O Si O O O Si Si O O Si O O Si O O Si O O O O O O O O O O Si O Si Si O O Si O O O O O O O O Si O O O O O O O Hf Hf Hf Hf Hf Hf O Hf O Hf O O O O Hf O Hf O O O Hf O O Hf O O O O O O Hf Hf O O O O Hf Hf O O O O O O O O O O Hf O O O O O Hf Hf Hf Hf O Hf O Hf O O O O O Hf Yb O O O O Tc Yb O O O Yb O O O O O O Tc Tc O O O O Yb Tc O O O", "tags": "1001000010000011101111011111001000101000010000101111001100011000011101012112222121111112122211222211221111112121212121112122212122112222121212211111111111111111111111111111", "positions_angstrom": [[9.33, 1.116, 15.11], [1.394, 6.51, 7.547], [8.62, 4.161, 5.29], [0.559, 6.452, 11.094], [8.257, 10.079, 8.829], [5.277, 7.773, 5.762], [3.845, 8.242, 6.329], [9.301, 0.424, 6.728], [5.07, 8.46, 10.159], [4.896, 7.31, 9.04], [1.675, 0.043, 8.915], [8.517, 4.153, 8.418], [9.757, 8.275, 7.461], [2.667, 0.768, 7.878], [8.296, 10.057, 10.43], [6.968, 2.374, 11.228], [5.758, 2.444, 12.287], [6.628, 7.547, 6.615], [4.346, 5.995, 9.792], [3.466, 0.858, 11.184], [4.187, 1.752, 10.034], [7.486, 7.829, 12.17], [4.367, 3.67, 6.332], [4.735, 8.556, 11.743], [9.79, 9.904, 11.095], [9.992, 5.374, 11.669], [8.45, 5.015, 11.324], [0.638, 7.75, 12.079], [2.022, 5.938, 6.164], [6.277, 7.185, 8.182], [7.639, 8.613, 10.764], [3.202, 4.806, 6.198], [3.911, 0.792, 6.868], [8.727, 9.536, 7.379], [6.472, 2.747, 9.708], [3.847, 7.892, 7.933], [10.135, 8.968, 12.379], [3.892, 2.138, 5.91], [4.679, 3.568, 7.922], [0.535, 7.675, 8.268], [0.061, 2.708, 6.458], [8.045, 3.499, 11.754], [7.195, 4.681, 5.96], [7.486, 8.92, 6.548], [1.434, 8.998, 8.511], [0.747, 5.16, 5.448], [8.761, 8.376, 13.05], [3.81, 9.864, 6.087], [0.053, 7.038, 9.675], [7.605, 0.866, 11.116], [6.036, 8.301, 12.709], [3.212, 1.961, 12.347], [7.202, 4.192, 7.498], [10.064, 4.243, 6.109], [7.541, 6.21, 11.982], [3.572, 5.854, 11.234], [5.148, 2.332, 8.85], [7.341, 6.294, 5.899], [0.371, 0.977, 8.714], [4.328, 3.116, 12.755], [2.173, 0.189, 10.452], [2.702, 7.331, 5.575], [9.688, 4.899, 7.561], [8.979, 2.593, 8.534], [5.714, 4.137, 5.482], [1.979, 5.72, 10.993], [4.112, 4.506, 11.905], [8.274, 5.027, 9.728], [9.943, 1.676, 7.583], [3.777, 7.264, 12.055], [5.21, 1.019, 7.864], [4.191, 10.074, 11.923], [9.97, 0.855, 25.71], [1.055, 8.226, 16.128], [2.27, 5.961, 15.378], [1.22, 3.248, 23.694], [2.973, 4.665, 24.176], [1.22, 2.002, 25.282], [8.226, 7.247, 25.285], [9.879, 0.084, 19.97], [6.472, 4.666, 24.175], [8.148, 3.126, 21.541], [10.327, 0.827, 18.151], [8.302, 8.097, 21.61], [4.621, 10.262, 16.965], [2.965, 0.472, 20.385], [6.397, 9.666, 22.029], [8.232, 8.496, 23.703], [6.455, 7.124, 21.855], [1.222, 5.776, 23.895], [9.973, 9.911, 24.188], [1.224, 8.497, 23.702], [1.321, 3.218, 21.564], [3.027, 9.662, 22.049], [9.976, 8.543, 25.665], [2.972, 8.545, 25.658], [8.221, 2.0, 25.28], [2.97, 3.298, 25.65], [2.453, 0.817, 18.459], [8.386, 7.827, 18.295], [9.971, 3.296, 25.656], [4.721, 0.527, 23.892], [9.949, 3.983, 21.981], [9.929, 9.706, 21.974], [0.866, 2.288, 13.776], [2.961, 1.928, 21.796], [4.698, 8.252, 21.554], [6.405, 5.635, 20.363], [4.723, 5.78, 23.887], [2.991, 4.464, 22.039], [6.469, 3.296, 25.646], [2.818, 7.198, 21.342], [2.97, 9.913, 24.184], [6.5, 0.464, 20.475], [2.976, 6.102, 25.704], [7.702, 4.045, 19.775], [8.224, 0.523, 23.896], [8.441, 1.4, 20.522], [6.45, 1.922, 21.884], [0.776, 1.55, 20.561], [2.971, 0.857, 25.706], [10.053, 8.864, 18.3], [1.219, 0.525, 23.897], [4.719, 3.253, 23.692], [6.471, 9.914, 24.184], [6.54, 4.43, 22.05], [6.473, 6.103, 25.703], [1.929, 3.34, 16.624], [8.227, 3.248, 23.694], [8.224, 5.776, 23.892], [1.235, 9.857, 17.685], [4.696, 3.005, 21.579], [4.72, 2.003, 25.276], [4.724, 7.249, 25.282], [9.972, 6.101, 25.708], [9.973, 4.663, 24.18], [4.752, 1.511, 20.119], [1.223, 7.248, 25.286], [4.897, 6.961, 19.877], [6.474, 8.545, 25.656], [6.774, 8.404, 17.47], [4.722, 8.502, 23.7], [6.469, 0.856, 25.704], [1.168, 8.315, 21.64], [3.108, 5.564, 19.981], [8.074, 9.369, 19.968], [4.713, 9.533, 19.938], [6.796, 0.885, 18.329], [1.675, 4.032, 19.77], [8.115, 4.56, 17.837], [3.615, 4.178, 16.103], [4.254, 3.47, 14.291], [6.532, 1.115, 15.545], [7.574, 3.581, 16.591], [1.037, 2.62, 18.278], [2.691, 8.365, 17.83], [0.425, 9.954, 13.418], [4.793, 4.336, 20.085], [4.836, 2.599, 17.137], [0.86, 6.036, 17.813], [8.834, 6.062, 17.193], [5.699, 1.105, 16.989], [0.378, 0.89, 14.53], [1.318, 9.53, 19.98], [10.097, 7.166, 21.592], [3.586, 6.12, 17.544], [1.429, 0.481, 15.857], [4.822, 8.195, 18.144], [1.933, 6.852, 16.82], [8.098, 6.784, 19.953], [6.582, 5.484, 18.234], [9.614, 3.778, 18.291]]}, "structure_after_r2SCAN": {"cell_angstrom": [10.5, 10.5, 31.0], "elements": "O O O Si O O Si O O Si Si Si O O Si Si O Si O Si O Si Si Si O O Si O Si O O O Si Si O O Si O O Si O O Si O O O O O O O O O O Si O Si Si O O Si O O O O O O O O Si O O O O O O O Hf Hf Hf Hf Hf Hf O Hf O Hf O O O O Hf O Hf O O O Hf O O Hf O O O O O O Hf Hf O O O O Hf Hf O O O O O O O O O O Hf O O O O O Hf Hf Hf Hf O Hf O Hf O O O O O Hf Yb O O O O Tc Yb O O O Yb O O O O O O Tc Tc O O O O Yb Tc O O O", "tags": "1001000010000011101111011111001000101000010000101111001100011000011101012112222121111112122211222211221111112121212121112122212122112222121212211111111111111111111111111111", "positions_angstrom": [[9.67, 1.03, 15.629], [1.394, 6.51, 7.547], [8.62, 4.161, 5.29], [0.542, 6.458, 11.109], [8.257, 10.079, 8.829], [5.277, 7.773, 5.762], [3.845, 8.242, 6.329], [9.301, 0.424, 6.728], [5.056, 8.472, 10.154], [4.896, 7.31, 9.04], [1.675, 0.043, 8.915], [8.517, 4.153, 8.418], [9.757, 8.275, 7.461], [2.667, 0.768, 7.878], [8.288, 10.051, 10.437], [6.949, 2.367, 11.229], [5.728, 2.441, 12.274], [6.628, 7.547, 6.615], [4.353, 6.003, 9.833], [3.451, 0.883, 11.176], [4.168, 1.768, 10.021], [7.441, 7.81, 12.165], [4.367, 3.67, 6.332], [4.707, 8.575, 11.735], [9.755, 9.908, 11.172], [9.953, 5.392, 11.669], [8.415, 5.014, 11.323], [0.606, 7.751, 12.104], [2.022, 5.938, 6.164], [6.277, 7.185, 8.182], [7.629, 8.603, 10.765], [3.202, 4.806, 6.198], [3.911, 0.792, 6.868], [8.727, 9.536, 7.379], [6.468, 2.743, 9.705], [3.847, 7.892, 7.933], [10.078, 8.942, 12.442], [3.892, 2.138, 5.91], [4.679, 3.568, 7.922], [0.535, 7.675, 8.268], [0.061, 2.708, 6.458], [8.021, 3.496, 11.75], [7.195, 4.681, 5.96], [7.486, 8.92, 6.548], [1.434, 8.998, 8.511], [0.747, 5.16, 5.448], [8.706, 8.314, 13.071], [3.81, 9.864, 6.087], [0.061, 7.045, 9.68], [7.569, 0.853, 11.108], [6.005, 8.319, 12.704], [3.18, 1.989, 12.326], [7.202, 4.192, 7.498], [10.064, 4.243, 6.109], [7.472, 6.192, 11.962], [3.559, 5.854, 11.271], [5.148, 2.332, 8.85], [7.341, 6.294, 5.899], [0.371, 0.977, 8.714], [4.31, 3.099, 12.807], [2.165, 0.192, 10.451], [2.702, 7.331, 5.575], [9.688, 4.899, 7.561], [8.979, 2.593, 8.534], [5.714, 4.137, 5.482], [1.965, 5.725, 11.016], [4.088, 4.535, 12.018], [8.261, 5.023, 9.724], [9.943, 1.676, 7.583], [3.753, 7.285, 12.054], [5.21, 1.019, 7.864], [4.178, 10.097, 11.916], [10.102, 0.021, 25.95], [1.173, 7.45, 16.437], [2.437, 5.2, 15.671], [1.353, 2.414, 23.934], [3.105, 3.831, 24.416], [1.353, 1.169, 25.522], [8.358, 6.413, 25.525], [10.014, -0.708, 20.25], [6.605, 3.832, 24.415], [8.285, 2.296, 21.8], [10.49, 0.013, 18.417], [8.421, 7.276, 21.862], [4.76, 9.325, 17.115], [3.145, -0.369, 20.626], [6.525, 8.84, 22.273], [8.364, 7.663, 23.943], [6.589, 6.298, 22.114], [1.354, 4.942, 24.135], [10.106, 9.078, 24.428], [1.356, 7.663, 23.942], [1.449, 2.393, 21.824], [3.159, 8.836, 22.3], [10.109, 7.71, 25.905], [3.104, 7.712, 25.898], [8.354, 1.166, 25.52], [3.102, 2.464, 25.89], [2.61, 0.004, 18.727], [8.525, 7.059, 18.582], [10.103, 2.462, 25.896], [4.853, -0.307, 24.131], [10.078, 3.149, 22.251], [10.068, 8.897, 22.224], [1.392, 1.865, 14.334], [3.087, 1.102, 22.007], [4.829, 7.416, 21.813], [6.548, 4.8, 20.62], [4.856, 4.946, 24.127], [3.125, 3.632, 22.291], [6.602, 2.463, 25.886], [2.934, 6.385, 21.582], [3.102, 9.08, 24.424], [6.64, -0.356, 20.739], [3.109, 5.269, 25.944], [7.897, 3.25, 20.041], [8.356, -0.31, 24.136], [8.552, 0.585, 20.756], [6.592, 1.097, 22.139], [0.85, 0.762, 20.826], [3.104, 0.023, 25.946], [10.201, 8.063, 18.592], [1.352, -0.309, 24.137], [4.851, 2.419, 23.932], [6.604, 9.08, 24.424], [6.688, 3.598, 22.299], [6.606, 5.269, 25.943], [2.203, 2.528, 16.944], [8.36, 2.414, 23.934], [8.357, 4.942, 24.132], [1.363, 9.047, 17.981], [4.831, 2.168, 21.834], [4.852, 1.169, 25.516], [4.857, 6.416, 25.522], [10.105, 5.268, 25.948], [10.106, 3.829, 24.42], [4.909, 0.676, 20.395], [1.356, 6.414, 25.526], [5.033, 6.123, 20.162], [6.607, 7.711, 25.896], [6.898, 7.576, 17.755], [4.855, 7.668, 23.94], [6.602, 0.023, 25.944], [1.302, 7.512, 21.889], [3.241, 4.732, 20.232], [8.207, 8.561, 20.229], [4.833, 8.69, 20.19], [6.846, 0.023, 18.565], [1.79, 3.222, 20.044], [8.258, 3.783, 18.102], [3.851, 3.448, 16.385], [4.294, 3.296, 14.372], [6.859, -0.016, 15.771], [7.715, 2.831, 16.845], [1.186, 1.823, 18.555], [2.823, 7.551, 18.152], [0.285, 9.872, 13.588], [4.936, 3.503, 20.356], [5.053, 1.635, 17.036], [1.04, 5.246, 18.099], [8.941, 5.306, 17.483], [5.885, 0.124, 17.116], [0.603, 0.534, 14.938], [1.458, 8.745, 20.236], [10.224, 6.38, 21.841], [3.754, 5.312, 17.836], [1.553, -0.335, 16.107], [4.957, 7.315, 18.41], [2.083, 6.085, 17.091], [8.211, 5.981, 20.203], [6.66, 4.607, 18.494], [9.765, 2.972, 18.474]]}, "run_times": ["melt and quench of 2 cells with the learned potential PET-MAD, 64 runs (172 atoms): 3,918 to 6,129 s each on 4 vCPUs (AMD EPYC).", "r²SCAN relaxation in VASP, 125 runs (172 atoms): 1,512 to 23,569 s each on 16 vCPUs (AMD EPYC, Intel Xeon).", "HSE06 single point in VASP, 4 runs (172 atoms): 1,584 to 2,868 s each on 16 vCPUs (AMD EPYC).", "r²SCAN relaxation in VASP, with no result as it passed its time limit, 2 runs: 24,004 s each on 16 vCPUs (AMD EPYC)."]}